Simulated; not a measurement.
{"formula": "Ca3Cr3N5", "space_group": "P-1", "property": "lattice thermal conductivity", "of": {"temperature_K": 600}, "method": {"name": "the phonons' Boltzmann equation with three-phonon, four-phonon and isotope scattering but none by electrons or spins, and wave-like tunnelling between branches, on forces from r²SCAN", "program": "The DFT code, phono3py 4.13 and FourPhonon 1.3, with our own scripts for the force constants", "known_error": "In our test on six metals, against the lattice's part in published calculations that have the electrons' scattering, three came within 15% and three were about 2 to 4 times too high, and four carbides and nitrides that we checked for their high values were 4 to 9 times too high."}, "notes": ["The crystal is taken as perfectly ordered, and any mixing of its elements on one kind of site, as in a solid solution, would usually lower the conductivity, and greatly if their masses differ widely.", "The conductivity is a mean over directions, for the perfect lattice as it is at 0 K, whether or not that survives to this temperature.", "The force constants were fitted to the forces in 136 randomly displaced supercells, without the long-range forces of Born charges, which need a gap.", "The forces are those of the antiferromagnetic state that was calculated, at 0 K. Heat that the spins carry is left out, and so is their scattering of phonons. That scattering would lower the lattice's part, above all where the spins are disordered.", "In r²SCAN the crystal has no gap, or one of under 0.1 eV. Heat that electrons carry, which is most of a good metal's, is left out, and so is their scattering of phonons. In our test, InAs, InSb and black phosphorus, whose calculated gaps are under 0.1 eV, came within 13% of their measured conductivities. Cu, TiC and θ-TaN came within 15% of the lattice's part in published calculations that have that scattering, but W was 4 times as high. Al was about 2 to 3.5 times as high as published even without it. TiN, HfN, TaC and NbC, which were checked for their high values, were 4 to 9 times as high as published lattice parts.", "The strongest bonds set the cubic forces' share, which says little of a loosely held atom.", "The carriers' medians are weighted by the heat that each mode carries, and that of the free path needn't be the product of the other two. These medians follow whichever modes still carry the heat, so more scattering can raise them.", "Branches are counted from the lowest at each wavevector.", "The phonons' mesh has 315 wavevectors, and a listed mode's share of the heat is that of all its equivalent wavevectors together. The modes nearest Γ also stand for the longer waves that the mesh misses, so their shares, and those of the lowest frequencies, depend on the mesh.", "Tunnelling between branches is in the conductivity, and is left out of the shares of the heat and of the medians.", "An element's sites are numbered in the order in which the structure lists them.", "The heat capacity and the diffusivity too are the vibrations' alone.", "The supercells' electrons are smeared by 0.2 eV, which weakens any anomaly that comes from the Fermi surface.", "Wavevectors q are in the reciprocal axes of the conventional cell.", "The remaining notes are on the crystal's structure and ground state.", "r²SCAN can give a metal moments that are too large, or that the real one lacks, and can choose the wrong order.", "r²SCAN puts the magnetic metals Cr, Fe and Co too low in energy beside many of their compounds, so this crystal's energy above the hull may be too high."], "caution": "Some of these results are doubtful; see the notes after them.", "structure": {"cell": {"a": 5.682, "b": 6.9, "c": 8.255, "alpha": 107.7, "beta": 104.54, "gamma": 96.08}, "sites": [["Ca", "2i", 0.1549, 0.1654, 0.2025], ["Ca", "2i", 0.1659, 0.3645, 0.8818], ["Ca", "2i", 0.3153, 0.924, 0.6081], ["Cr", "2i", 0.2063, 0.4594, 0.5674], ["Cr", "2i", 0.3748, 0.6215, 0.2947], ["Cr", "2i", 0.4011, 0.8191, 0.9693], ["N", "2i", 0.1034, 0.5665, 0.3765], ["N", "2i", 0.26, 0.032, 0.9031], ["N", "2i", 0.2595, 0.7252, 0.1085], ["N", "2i", 0.3397, 0.2117, 0.511], ["N", "2i", 0.4632, 0.6073, 0.7939]], "relaxed_in": "r²SCAN", "starting_structure": "a calculated one from the Materials Project"}, "values": {"conductivity_W_per_m_K": 1.8, "conductivity_by_axis_W_per_m_K": {"a": 1.9, "b": 1.8, "c": 1.9}, "principal_conductivities_W_per_m_K": [1.6, 1.8, 2.1], "isotopically_pure_conductivity_W_per_m_K": 1.8, "conductivity_in_100_nm_grains_W_per_m_K": 1.6, "conductivity_by_axis_within_one_100_nm_grain_W_per_m_K": {"a": 1.7, "b": 1.6, "c": 1.7}, "frequency_below_which_heat_is_carried_in_100_nm_grains_cm-1": {"50%": 64, "90%": 217}, "percent_of_heat_by_the_lowest_three_branches_in_100_nm_grains": 66, "lattice_thermal_diffusivity_mm2_per_s": 0.62, "isochoric_heat_capacity_MJ_per_m3_K": 2.92, "heat_carriers": {"median_free_path_nm": 13, "median_speed_km_per_s": 3.5, "median_lifetime_ps": 3.1, "percent_of_heat_capacity_that_carries_half_the_heat": 0.3}, "frequency_below_which_heat_is_carried_cm-1": {"50%": 58, "90%": 200}, "percent_of_heat_by_frequency_cm-1": {"0 to 50": 36, "50 to 100": 39, "100 to 150": 9, "150 to 200": 7, "200 to 250": 5, "250 to 300": 2, "over 300": 4}, "percent_of_heat_by_branch": {"1": 20, "2": 29, "3": 23, "4": 3, "5": 2, "6": 2, "7 to 66": 22}, "modes_that_carry_the_most_heat": [{"branch": 3, "at": "q = (0, 1/7, 0)", "equivalent_wavevectors": 2, "frequency_cm-1": 50, "speed_km_per_s": 6.6, "lifetime_ps": 7.8, "percent_of_heat": 4.7}, {"branch": 3, "at": "q = (1/9, 0, 0)", "equivalent_wavevectors": 2, "frequency_cm-1": 46, "speed_km_per_s": 6.6, "lifetime_ps": 6.6, "percent_of_heat": 3.6}, {"branch": 2, "at": "q = (1/9, 0, 0)", "equivalent_wavevectors": 2, "frequency_cm-1": 25, "speed_km_per_s": 4.2, "lifetime_ps": 15, "percent_of_heat": 3.4}, {"branch": 2, "at": "q = (0, 1/7, 0)", "equivalent_wavevectors": 2, "frequency_cm-1": 30, "speed_km_per_s": 4.2, "lifetime_ps": 13, "percent_of_heat": 3.3}, {"branch": 3, "at": "q = (0, 1/7, −1/5)", "equivalent_wavevectors": 2, "frequency_cm-1": 66, "speed_km_per_s": 6.7, "lifetime_ps": 4.0, "percent_of_heat": 2.8}, {"branch": 1, "at": "q = (1/9, 0, −1/5)", "equivalent_wavevectors": 2, "frequency_cm-1": 36, "speed_km_per_s": 4.0, "lifetime_ps": 11, "percent_of_heat": 2.6}, {"branch": 2, "at": "q = (0, 0, 1/5)", "equivalent_wavevectors": 2, "frequency_cm-1": 35, "speed_km_per_s": 3.8, "lifetime_ps": 9.8, "percent_of_heat": 2.3}, {"branch": 3, "at": "q = (0, 0, 1/5)", "equivalent_wavevectors": 2, "frequency_cm-1": 57, "speed_km_per_s": 6.3, "lifetime_ps": 3.6, "percent_of_heat": 2.3}], "heat_capacity_weighted_anharmonic_linewidth_percent_of_frequency": 6.4, "cubic_forces_at_classical_thermal_displacements_percent_of_harmonic": 25, "four_phonon_percent_of_heat_carrying_phonons_scattering": 14, "tunnelling_percent_of_conductivity": 39}, "ground_state": {"method": "r²SCAN", "program": "dft", "energy_above_hull_meV_per_atom": 110, "magnetic_order": "antiferromagnetic"}, "notes_on_the_results": {"notes": ["The direction of the lowest principal value lies 36° from the normal to a and c.", "The conductivity would be 11% higher without four-phonon scattering, and unchanged in the relaxation-time approximation.", "Our own correction for the longest sound waves, which phono3py's mesh samples poorly, gives 12% of the conductivity.", "The grains' walls are taken to scatter every phonon. The conductivity in grains includes 0.70 W/(m K) of tunnelling, which was calculated again with the walls' scattering added to the modes' widths. The values by axis within one grain include tunnelling.", "Tunnelling isn't calculated again for the mean values without four-phonon scattering and with one isotope of each element, but is held at 0.70 W/(m K).", "By the fitted force constants, the lowest optical mode at Γ is 87 cm⁻¹, with 68% of its kinetic energy on Ca (50% on Ca3 and 13% on Ca1), 19% on Cr and 13% on N; and the lowest mode of the waves that double the cell, at q = (1/2, 0, 0), is 48 cm⁻¹, with 57% of its kinetic energy on Ca (36% on Ca3 and 13% on Ca1), 23% on N and 20% on Cr (13% on Cr2). A mode can be low because its atoms are heavy, so these shares needn't show which atom is held most loosely.", "At 600 K its phonons are strongly damped. Heat then also shifts their frequencies, which is left out, and can change the value by a third or more.", "A separate calculation of its harmonic spectrum, by frozen waves, found no imaginary mode at its own wavevectors.", "The remaining notes are on the crystal's structure and ground state.", "Without a U, r²SCAN may turn an insulating nitride with moments into a metal: in our tests HSE06 opened a gap of over 0.3 eV in 12 of 40 such metals."]}, "run_times": {"this_property": ["Drawing of randomly displaced supercells: 3 s on 4 vCPUs (Intel Xeon).", "r²SCAN single point, 146 runs (spin-polarised): from 30 s (66 atoms, 18 k-points) to 11 min (110 atoms, 36 k-points) on 16 vCPUs, summing to 7.4 h.", "phono3py and FourPhonon, phonon Boltzmann transport with three-phonon scattering and randomly sampled four-phonon processes, after a fit of force constants to given forces (22 atoms, 315 three-phonon q-points): 20 min on 16 vCPUs (AMD EPYC).", "Together these used 124 vCPU-hours."]}}